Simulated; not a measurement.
{"formula": "Sc3MgO", "space_group": "Pmmm", "property": "orbital make-up of the electronic states", "method": {"name": "r²SCAN, with Löwdin's projections of the states", "program": "our DFT code", "known_error": "In our tests on 61 crystals, our DFT code and VASP agreed within 0.05 eV on a centre and 1 point on a share nine times in ten, but another choice of orbitals often changes a share by 10 to 60% of itself, and typically moves a centre by 0.1 eV, or by 0.3 for an early metal's d and 0.7 for a metal's p."}, "notes": ["Our DFT code projects the states on free atoms' orbitals, made orthogonal by Löwdin's method, and our own script averages over energy, so counts and shares are approximate.", "A shell's centre is the mean energy of the middle 80% of its filled states, over all its element's atoms, and its marks are the means around their 10% and 90% points. Its count includes its share of the bonds, so a formally empty shell has one too.", "What a shell has below the lowest energy that is counted, as in the 2s bands of N, O and F, is left out, so its count can be short.", "Energies are from the Fermi level, and states are counted down to −12 eV. A shell may have gaps between its marks, so its centre is a mean and needn't be a level. Weight in a distant band can pull a mark far out, and the centre too.", "Densities of states are of both spins, and are converged to about 5%, except beside narrow peaks and in dips. Those at the Fermi level are averaged over about 0.1 eV, so beside a steep edge they take in its tail.", "The rest of the states lies in shells that aren't named, such as most elements' outer s, or in no orbital, as between the atoms. Most metals' empty p shells aren't projected on, so their neighbours' counts and shares take in part of that weight.", "The d shell of Sc is wide enough to take in part of the neighbours' states, so its weight in the filled states and at the Fermi level can be too high."], "values": {"filled_shells": {"Sc 3d": {"electrons_per_atom": 1.9, "centre_eV": -1.32, "lower_mark_eV": -5.9, "upper_mark_eV": -0.2}, "O 2p": {"electrons_per_atom": 5.0, "centre_eV": -6.73, "lower_mark_eV": -7.2, "upper_mark_eV": -5.9}}, "states_at_the_fermi_level_per_eV_per_atom": 0.64, "mean_states_per_eV_per_atom_in_ranges_from_the_fermi_level": {"−1.5 to 0 eV": 0.73, "−0.3 to 0 eV": 0.52, "0 to 0.3 eV": 0.75, "0 to 1.5 eV": 0.86}, "shares_at_the_fermi_level_percent": {"Sc 3d": 86, "O 2p": 1, "the rest": 13}, "states_at_the_fermi_level_per_eV_per_atom_of_its_element": {"Sc 3d": 0.92, "O 2p": 0.042}}, "structure": {"cell": {"a": 3.302, "b": 4.335, "c": 6.493}, "sites": [["Sc", "1a", 0, 0, 0], ["Sc", "2t", 0.5, 0.5, 0.2362], ["Mg", "1c", 0, 0, 0.5], ["O", "1e", 0, 0.5, 0]], "relaxed_in": "r²SCAN", "starting_structure": "a calculated one from the Alexandria database"}, "ground_state": {"method": "r²SCAN", "program": "our DFT code", "energy_above_hull_meV_per_atom": 44, "magnetic_order": "none"}, "notes_on_the_results": {"notes": ["Within 1.5 eV of the Fermi level the density of states, per eV and atom and averaged over about 0.1 eV, is highest (1.29) at +1.45 eV. Within 1.5 eV of the Fermi level it is lowest (0.41) at the lower end of that range.", "The remaining notes are on the crystal's structure and ground state.", "The crystal lies 44 meV per atom above another structure of this formula, one from OQMD in space group Pm-3m."]}, "run_times": {"this_property": ["Our DFT code, r²SCAN single point with density of states (5 atoms, 528 k-points, 3,000-point k-mesh for the density of states): 10 s on 16 vCPUs (AMD EPYC)."]}}